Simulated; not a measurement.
{"formula": "Sr2CaWO6", "space_group": "I4/m", "property": "Bader charges", "method": {"name": "r²SCAN, with Bader's analysis of the density", "program": "our DFT code", "known_error": "In our tests on over 100 crystals, our DFT code's and VASP's mean charges of an element differed by 0.01 e in the median, and by about 0.3 e at most, in perchlorates, where our DFT code's match a calculation with all the electrons."}, "notes": ["A Bader charge is not an oxidation state: in a salt it's usually smaller, and in an alloy it also counts how the atoms share the space.", "Our own script averages the atoms' charges, and gives any maximum of the density on a bond between two like atoms of a non-metal or metalloid to those atoms.", "The values leave out spin–orbit coupling.", "The remaining notes are on the crystal's structure and ground state.", "A real form can lie above another if it is made at high pressure or temperature. DFT can also misrank two forms, as r²SCAN puts rutile above anatase, and hcp Co above bcc.", "In a wide-gap oxide of Ti, V, Nb, Ta, Mo or W, the gap in r²SCAN is typically 0 to 15% below the measured edge of absorption, by our tests."], "values": {"mean_charges_e": {"Sr": 1.64, "Ca": 1.56, "W": 3.15, "O": -1.33}, "mean_basin_volumes_Å3": {"Sr": 17.0, "Ca": 10.8, "W": 8.4, "O": 14.2}}, "structure": {"cell": {"a": 5.754, "c": 8.355}, "sites": [["Sr", "4d", 0, 0.5, 0.25], ["Ca", "2a", 0, 0, 0], ["W", "2b", 0, 0, 0.5], ["O", "4e", 0, 0, 0.2694], ["O", "8h", 0.2091, 0.3366, 0]], "relaxed_in": "r²SCAN", "starting_structure": "a calculated one from the Materials Project"}, "ground_state": {"method": "r²SCAN", "program": "our DFT code", "energy_above_hull_meV_per_atom": 17, "magnetic_order": "none"}, "notes_on_the_results": {"notes": ["The remaining notes are on the crystal's structure and ground state.", "The crystal lies 17 meV per atom above another structure of this formula, a measured one (COD 2104688) in space group P2_1/c."]}, "run_times": {"this_property": ["Our DFT code, r²SCAN single point with Bader charges (10 atoms, 300 k-points): 16 s on 4 vCPUs (AMD EPYC)."]}}